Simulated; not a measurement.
{"formula": "Ge2As2Te5", "space_group": "P-3m1", "property": "effective masses", "method": {"name": "r²SCAN+rVV10 without spin–orbit coupling or phonons, as the bare bands' conductivity masses, averaged over each edge's carriers at 300 K", "program": "The DFT code and BoltzTraP2 26.3.1", "known_error": "In our tests against HSE06 with spin–orbit coupling, r²SCAN's mean masses were 8% off for the electrons of 12 semiconductors and 13% off for the holes of nine, which were mostly too light."}, "notes": ["A carrier's mass is the harmonic mean over directions.", "The distance to the next band is the least at one k-point, among the states within 0.1 eV of the edge.", "Spin–orbit coupling on its heavy atoms can change the masses markedly.", "Coordinates of k are in the reciprocal axes of the conventional cell.", "The remaining notes are on the crystal's structure and ground state.", "The ground state's two gaps alone don't show whether spin–orbit coupling has inverted the bands.", "With spin–orbit coupling a gap in r²SCAN+rVV10 is usually too narrow, unless the bands are inverted, so it needn't be nearer the real one than the gap without."], "caution": "The crystal's structure or ground state is in some doubt; see the notes after the results.", "values": {"electron_mass_mₑ": 0.091, "electron_masses_by_direction_mₑ": {"in the ab plane": 0.067, "along c": 0.31}, "electron_density_of_states_mass_mₑ": 0.36, "effective_density_of_conduction_states_at_300_K_per_cm3": 5.3e+18, "conduction_bottom_at": "near k = (0.05, 0.05, 0)", "distance_to_the_next_conduction_band_eV": 0.06, "hole_mass_mₑ": 0.2, "hole_masses_by_direction_mₑ": {"in the ab plane": 0.21, "along c": 0.17}, "hole_density_of_states_mass_mₑ": 0.76, "effective_density_of_valence_states_at_300_K_per_cm3": 1.6e+19, "valence_top_at": "near k = (0, 0.2, 0.16)", "distance_to_the_next_valence_band_eV": 0.23}, "structure": {"cell": {"a": 4.117, "c": 16.741}, "sites": [["Ge", "2d", "1/3", "2/3", 0.1053], ["As", "2c", 0, 0, 0.3181], ["Te", "1a", 0, 0, 0], ["Te", "2d", "1/3", "2/3", 0.4101], ["Te", "2d", "1/3", "2/3", 0.7925]], "relaxed_in": "r²SCAN+rVV10", "starting_structure": "a calculated one from the Materials Project"}, "ground_state": {"method": "r²SCAN+rVV10", "program": "dft", "energy_above_hull_meV_per_atom": 30, "magnetic_order": "none"}, "notes_on_the_results": {"notes": ["The remaining notes are on the crystal's structure and ground state.", "In r²SCAN+rVV10, a gap as narrow as this crystal's is often half the real one, or less."]}, "run_times": {"this_property": ["r²SCAN+rVV10 single point with band energies, 2 runs (9 atoms, 144 k-points): 14 s (bands at 2 k-points) and 34 s (bands at 36 k-points) on 4 vCPUs (AMD EPYC).", "r²SCAN+rVV10 single point with band energies, 5 runs (9 atoms, 144 k-points): from 16 s (bands at 176 k-points) to 24 s (bands at 262 k-points) on 16 vCPUs, summing to 89 s.", "BoltzTraP2, band interpolation and Boltzmann transport (9 atoms, 6 bands, 667 irreducible k-points): 56 s on 4 vCPUs (AMD EPYC).", "Together these used 31 vCPU-minutes."]}}